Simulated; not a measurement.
{"step": "Mo((CH3)3CN)2(N(CH3)2)2* → Mo((CH3)3CN)2(CH3NCH2)(N(CH3)2)* + H*", "face": "β-Mo₂N(001)", "about": "Part of a network of reactions for the thermal atomic layer deposition of Mo2N on itself. The slab was cut from the crystal at rev-vdW-DF2's lattice (a = 4.244, c = 7.987 Å), and is 10.3 Å thick, with its lowest 67% of atoms held and Mo and N outermost. In rev-vdW-DF2 it had the lowest surface energy of 12 endings with the film's own formula, of 8 low-index faces that aren't polar, each in its smallest cell. In rev-vdW-DF2's tests of this slab with Cl, CO and an adatom, a finer k-mesh than the energies' moved an energy of adsorption by up to 0.03 eV (1.3%), a wider cell (where the site was the same) by 0.01 eV (0.4%), and more held layers by 0.01 eV (0.6%), where the percentages are of those energies' mean size. In rev-vdW-DF2 3.5% of the bulk crystal's phonon modes are imaginary, down to 125i cm⁻¹, so it may distort, though this slab didn't. By that functional's static energies this ending would take up more N wherever the film is stable, so a lone fragment here binds to a face that would probably be partly covered. Vibrations are taken on a rigid slab, so by the reduced mass the stretch of a bond to one of its N, other than H's, can be a quarter or more too low. The film is taken to be this form of the crystal, though it may grow in another, or be amorphous.", "method": "Plane-wave PAW DFT in our DFT code. rev-vdW-DF2 made the structures and vibrations, from starts that learned potentials proposed, and r²SCAN+rVV10, optB88-vdW and RPBE are single points on those structures. optB88-vdW is close kin to rev-vdW-DF2, so their agreement shows little, and RPBE has no dispersion, so it binds large fragments too weakly. A star marks what is adsorbed. Each fragment is alone in its cell on a clean face, where a film that grows is crowded and rough. Energies are electronic, with no zero-point energy unless they say so. The slab is Mo108N54, with its lowest 108 atoms held, in a cell of 1.62 nm² by 27.5 Å, with a dipole correction. Its k-mesh is 2×2 shifted for structures and 2×2 shifted for energies, which are extrapolated from a Gaussian smearing of 0.2 eV. Each energy had a search for lower electronic states. rev-vdW-DF2's also tested for a magnet, and the other methods have spin only where it found one. Wavenumbers are with the slab held still, so by the reduced mass the stretch of a bond to one of its atoms is too low, by up to about half where that atom is much the lighter. Reactants and products are each at their lowest found, and apart, from runs that aren't among those timed here. For a metal complex that any cycle doses, a whole silane, H2, O2, O3 and N2O, that is only among the forms in which it lands from the gas. Free molecules and solids were relaxed in rev-vdW-DF2 too, in cells and meshes of their own, and each method has one cutoff for them and the slab. Atoms count as bonded within 1.22 times the sum of their covalent radii plus 0.1 Å, and hollows of different stacking aren't told apart.", "search": "The learned potential PET-MAD began 18 scans and 40 guesses with the bonds half made, and refined the lowest, which it also tried at 24 other places. Another learned potential climbed from 32 copies of the lowest tops. DFT tried 3 of the lowest paths, and a lower one may exist. Moves between sites and conformers are taken to be faster than the step. One calculator jumped between all these structures, which is the likely cause of any warning on its trajectory's energy.", "known_errors": ["Against 15 barriers of small molecules on Ru, Rh, Ir and NiAl, derived from measurements (three are those of functionals that match molecular beams, one of them RPBE), the mean absolute error was 0.41 eV (46% of the mean size) in rev-vdW-DF2, 0.50 (55%) in r²SCAN+rVV10, 0.35 (39%) in optB88-vdW and 0.16 (18%) in RPBE. On average rev-vdW-DF2 put the 7 from the gas 0.56 eV (77%) too low, the 5 splittings on the surface 0.29 eV (31%) too low and the 3 recombinations 0.28 eV (22%) too high. In rev-vdW-DF2, 29 differences between them of over 0.2 eV (0.87 on average) were 58% off, and 86% had the right sign. So rev-vdW-DF2 missed our pass mark (0.2 eV and 25%, with differences under 50% off and 85% right in sign). RPBE met it. Trends between faces are barely tested. No measured case had a halogen, a precursor or a large ligand, or was on Mo or a silicide.", "In all 26 whole reactions that were checked against tabulated enthalpies (of metal halides, carbonyls and RuO₄), all four methods put the way from the gaseous precursor to the film too far uphill, by a mean 1.6 to 1.9 eV a molecule (47% to 57% of the mean size). Their spread doesn't show this error, and how it's shared among the steps is unknown.", "A random 162 steps were searched again on PET-MAD alone, about three times as hard and from another seed. In rev-vdW-DF2 its top was over 0.1 eV lower (about 14% of a typical barrier) in 24, and that much higher in 11. Only 10 of the lower ones were converged saddles that lead to the products, and those were at most 0.5 eV lower.", "As a test of the program alone, VASP made r²SCAN+rVV10 single points on the same structures for 1099 steps of smaller fragments without spin. Its barriers differed from our DFT code's by a mean 0.004 eV (0.6% of their mean size), and by at most 0.03."], "outcome": "The top is a saddle that was converged on DFT's forces, with a negative curvature along its mode. DFT relaxations from its two sides gave the structures before and after it. Those could stop at 0.05 eV/Å, so either may be a shelf and no true minimum.", "top_above_the_reactants_eV": {"rev-vdW-DF2": 0.81, "r²SCAN+rVV10": 0.85, "optB88-vdW": 0.89, "RPBE": 0.98, "range": "0.17 eV, 19% of their mean size (0.08 eV without RPBE)"}, "top_above_the_free_molecule_eV": {"rev-vdW-DF2": -4.65, "r²SCAN+rVV10": -5.39, "optB88-vdW": -4.7, "RPBE": 0.11, "range": "5.50 eV, 148% of their mean size (0.74 eV without RPBE)", "signs": "differ, but only by RPBE's"}, "reaction_energy_eV": {"rev-vdW-DF2": -0.1, "r²SCAN+rVV10": -0.1, "optB88-vdW": -0.02, "RPBE": 0.1, "range": "0.20 eV, of values near zero (0.08 eV without RPBE)", "signs": "differ, but only by RPBE's"}, "rates": {"about": "By transition-state theory, at kT/h over the highest in free energy of the top and the two sides, with no tunnelling, diffusion or count of equivalent paths. Where two fragments meet, a constant is per site, and is to be multiplied by both coverages. The adsorbate's atoms vibrate harmonically on a rigid slab, with imaginary modes and those under 50 cm⁻¹ raised to that, which understates the entropy of what is loosely bound.", "°C": [200, 300, 400], "forward": {"rev-vdW-DF2_zero_point_change_to_the_top_eV": -0.17, "rev-vdW-DF2_prefactor_over_the_top_at_300_°C_per_s": "2.2e+12", "log10_rate_constant_per_s": {"rev-vdW-DF2": [5.5, 6.7, 7.6], "r²SCAN+rVV10": [5.0, 6.4, 7.3], "optB88-vdW": [4.6, 6.0, 7.0], "RPBE": [3.6, 5.2, 6.3], "range": [1.9, 1.5, 1.3], "range_without_RPBE": [0.9, 0.7, 0.6]}}, "backward": {"rev-vdW-DF2_zero_point_change_to_the_top_eV": 0.04, "rev-vdW-DF2_prefactor_over_the_top_at_300_°C_per_s": "9.6e+12", "log10_rate_constant_per_s": {"rev-vdW-DF2": [2.9, 4.7, 5.9], "r²SCAN+rVV10": [2.5, 4.3, 5.6], "optB88-vdW": [3.0, 4.7, 6.0], "RPBE": [3.2, 5.0, 6.2], "range": [0.7, 0.7, 0.6], "range_without_RPBE": [0.5, 0.4, 0.4]}}, "from_the_gas": {"about": "Of an ideal gas that is trapped at every collision, and then either leaves or takes this step, on 15 sites a nm².", "collisions_per_site_and_s_at_10_Pa": [4500.0, 4100.0, 3700.0], "log10_chance_per_collision": {"rev-vdW-DF2": [0.0, 0.0, 0.0], "r²SCAN+rVV10": [0.0, 0.0, 0.0], "optB88-vdW": [0.0, 0.0, 0.0], "RPBE": [-12.2, -12.2, -12.1], "range": [12.2, 12.2, 12.1], "range_without_RPBE": [0.0, 0.0, 0.0]}}}, "in_rev-vdW-DF2": {"apart": {"Mo((CH3)3CN)2(N(CH3)2)2*": "Mo to 4 Mo; N to 1 Mo (×4)", "Mo((CH3)3CN)2(CH3NCH2)(N(CH3)2)*": "Mo to 4 Mo; C to 1 Mo; N to 1 Mo (×4)", "H*": "H to 4 Mo"}, "along_the_path": {"before": {"eV_against_the_top_on_the_structures_mesh": -0.81, "parting_C44–H45_Å": 1.12, "bonded": "Mo to 4 Mo; N to 1 Mo (×4)"}, "top": {"eV_against_the_top_on_the_structures_mesh": 0.0, "parting_C44–H45_Å": 1.64, "bonded": "Mo to 4 Mo; N to 1 Mo (×4); C to 1 Mo; H to 1 Mo"}, "after": {"eV_against_the_top_on_the_structures_mesh": -0.65, "parting_C44–H45_Å": 2.58, "bonded": "Mo to 4 Mo; N to 1 Mo (×4); C to 1 Mo; H to 4 Mo"}}, "at_the_top": {"bonds_to_the_slab_Å": {"Mo1–Mo(s)": [2.75, 2.78, 2.86, 2.97], "N15–Mo(s)": [2.04], "N29–Mo(s)": [2.02], "N34–Mo(s)": [2.18], "N43–Mo(s)": [2.19], "C44–Mo(s)": [2.48], "H45–Mo(s)": [1.82]}, "own_bonds_Å": {"C2–C6": 1.55, "C6–C7": 1.55, "C6–C11": 1.54, "Mo1–N15": 2.0, "C6–N15": 1.48, "C16–C20": 1.55, "C20–C21": 1.55, "C20–C25": 1.54, "Mo1–N29": 1.99, "C20–N29": 1.48, "Mo1–N34": 2.21, "C30–N34": 1.47, "N34–C35": 1.47, "Mo1–N43": 2.34, "C39–N43": 1.46, "N43–C44": 1.45}, "bader_charge_e": -1.67, "bader_charges_e": {"Mo1": 1.31, "C2": 0.01, "C6": 0.36, "C7": -0.02, "C11": 0.02, "N15": -1.13, "C16": -0.03, "C20": 0.37, "C21": 0.01, "C25": 0.02, "N29": -1.13, "C30": 0.3, "N34": -1.07, "C35": 0.31, "C39": 0.31, "N43": -1.07, "C44": 0.13}, "work_function_eV": {"clean": 4.16, "with_it": 3.23}, "d_band_centre_of_the_bonded_atoms_when_clean_eV": -0.32, "largest_move_of_a_slab_atom_Å": 0.26, "wavenumbers_cm-1": "982i 66 70 84 91 99 103 126 129 160 174 183 189 194 200 205 211 215 220 232 251 256 265 273 278 284 293 295 303 318 319 337 360 366 377 380 393 403 414 444 473 516 519 523 526 529 534 568 585 682 762 767 770 867 869 880 885 894 910 916 927 930 954 963 981 982 1002 1004 1009 1044 1067 1070 1117 1120 1134 1137 1144 1161 1164 1180 1185 1191 1193 1286 1291 1318 1327 1330 1350 1352 1362 1388 1393 1401 1405 1410 1414 1416 1419 1426 1429 1432 1434 1436 1439 1441 1446 1453 1457 1462 1470 1555 2591 2748 2752 2807 2829 2845 2883 2886 2887 2889 2925 2936 2944 2957 2961 2971 2972 2984 2990 2993 3017 3027 3029 3048 3056 3137 3147 3156 3187", "structure_Å": "Mo1 0.00 0.00 1.76; C2 1.18 3.88 3.12; H3 1.54 4.22 2.12; H4 1.99 3.34 3.62; H5 0.97 4.79 3.70; C6 -0.11 3.04 2.97; C7 -1.21 4.08 2.63; H8 -0.90 4.61 1.70; H9 -1.26 4.85 3.42; H10 -2.22 3.68 2.52; C11 -0.40 2.38 4.33; H12 -0.44 3.13 5.13; H13 -1.36 1.84 4.32; H14 0.39 1.66 4.57; N15 0.01 1.99 1.93; C16 -1.32 -4.05 2.49; H17 -2.30 -3.65 2.19; H18 -1.52 -4.79 3.29; H19 -0.86 -4.62 1.65; C20 -0.30 -2.99 2.95; C21 0.97 -3.80 3.31; H22 0.69 -4.66 3.94; H23 1.45 -4.20 2.40; H24 1.70 -3.20 3.87; C25 -0.80 -2.28 4.22; H26 -1.75 -1.76 4.03; H27 -0.95 -2.99 5.04; H28 -0.05 -1.53 4.55; N29 -0.04 -1.98 1.90; C30 2.85 1.13 2.62; H31 3.95 1.07 2.47; H32 2.48 2.06 2.20; H33 2.66 1.12 3.72; N34 2.20 -0.02 1.98; C35 2.82 -1.20 2.61; H36 2.39 -2.12 2.21; H37 2.68 -1.17 3.71; H38 3.91 -1.19 2.41; C39 -3.00 1.15 2.34; H40 -4.02 1.29 1.86; H41 -2.38 2.02 2.17; H42 -3.22 1.04 3.41; N43 -2.34 -0.03 1.80; C44 -3.27 -1.13 1.98; H45 -4.47 -0.62 1.00; H46 -2.76 -2.09 1.99; H47 -3.89 -1.03 2.88; Mo(s) -1.93 0.03 -0.35; Mo(s) 2.23 0.01 -0.20; Mo(s) 0.18 -2.02 -0.10; Mo(s) 0.17 2.06 -0.10; Mo(s) -4.14 -1.95 -0.19"}}, "notes": ["Whatever has over nine atoms other than H is in a wider cell than the rest. Each energy is taken against its own cell's clean slab."], "doubts": ["Some of these results are doubtful; see the notes after them."], "notes_on_the_results": {"doubts": ["Mo((CH3)3CN)2(CH3NCH2)(N(CH3)2)* had the program's warning on its electronic state: density in vacuum.", "The top had the program's warning on its electronic state: density in vacuum."]}, "run_times": ["a search for a fragment's poses with the learned potential PET-MAD (209 atoms): 6,008 s on 16 vCPUs (Intel Xeon).", "a search for a step's saddles with the learned potential PET-MAD (209 atoms): 2,334 s on 16 vCPUs (Intel Xeon).", "rev-vdW-DF2 search for a saddle and its ends in our DFT code, with the learned potential PET-MAD choosing the steps, 2 runs (209 atoms): 2,388 to 9,442 s each on 16 vCPUs (Intel Xeon).", "rev-vdW-DF2 relaxation of a slab in our DFT code (162 atoms): 446 s on 16 vCPUs (Intel Xeon).", "rev-vdW-DF2 single point on a slab in our DFT code, with a search for lower electronic states, 3 runs (162 to 209 atoms): 73 to 807 s each on 16 vCPUs (AMD EPYC, Intel Xeon).", "r²SCAN+rVV10 single point on a slab in our DFT code, with a search for lower electronic states, 2 runs (162 to 209 atoms): 229 to 841 s each on 16 vCPUs (AMD EPYC, Intel Xeon).", "optB88-vdW single point on a slab in our DFT code, with a search for lower electronic states, 2 runs (162 to 209 atoms): 88 to 151 s each on 16 vCPUs (AMD EPYC, Intel Xeon).", "RPBE single point on a slab in our DFT code, with a search for lower electronic states, 2 runs (162 to 209 atoms): 68 to 169 s each on 16 vCPUs (AMD EPYC, Intel Xeon).", "searches for saddles and their ends with a learned potential, and not DFT (209 atoms): 34 s on one shared H100.", "rev-vdW-DF2 force constants of an adsorbate by finite differences in our DFT code, 8 runs (209 atoms): 1,583 to 3,197 s each on 16 vCPUs (AMD EPYC, Intel Xeon)."]}